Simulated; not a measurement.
{"formula": "Ba2Sn2Bi", "space_group": "Cmmm", "property": "relaxed structure and formation energy", "method": {"name": "r²SCAN+rVV10", "program": "dft"}, "notes": ["A learned potential took the relaxation's first steps, and DFT finished it. No distortion of lower symmetry was looked for, except any that an order of spins or orbitals brings, so the crystal may be unstable against one.", "The hull is built from a list of measured and predicted phases of these elements, in the same method. Most of those were relaxed by a learned potential and then loosely by DFT, which in a few left the potential's cell as it was.", "Without spin–orbit coupling, which lowers free atoms of Tl, Pb, Bi and Po, the cohesive energy is too high.", "The states at the Fermi level are averaged over about 0.1 eV.", "The formation energy is relative to bcc Ba, grey Sn and rhombohedral Bi.", "Our list of phases has no other structure of this formula, so none was compared."], "structure": {"cell": {"a": 4.706, "b": 15.969, "c": 4.815}, "sites": [["Ba", "4i", 0, 0.1181, 0], ["Sn", "4j", 0, 0.3017, 0.5], ["Bi", "2c", 0.5, 0, 0.5]], "relaxed_in": "r²SCAN+rVV10", "before_relaxation": {"source": "a calculated one from the Alexandria database", "space_group": "Cmmm", "cell": {"a": 4.79, "b": 16.149, "c": 4.876}, "sites": [["Ba", "4i", 0, 0.1208, 0], ["Sn", "4j", 0, 0.3024, 0.5], ["Bi", "2c", 0.5, 0, 0.5]]}}, "values": {"formation_energy_eV_per_atom": -0.841, "energy_above_hull_meV_per_atom": 36, "cohesive_energy_eV_per_atom": 3.63, "band_gap_eV": 0.0, "states_at_fermi_level_per_eV_per_atom": 0.32, "unenhanced_sommerfeld_coefficient_mJ_per_K2_per_mol_of_atoms": 0.74, "density_g_per_cm3": 6.62, "volume_Å3_per_atom": 36.18, "magnetic_order": "none", "formation_energy_with_spin_orbit_eV_per_atom": -0.845, "band_gap_with_spin_orbit_eV": 0.0, "states_at_fermi_level_with_spin_orbit_per_eV_per_atom": 0.33, "dimensions_of_bonding": 3, "is_polar": false, "nearest_neighbours_Å": {"Sn–Sn": 2.87, "Sn–Bi": 3.17, "Ba–Sn": 3.6}, "neighbours": {"Ba": "6 Sn (4 at 3.60 and 2 at 3.79 Å), 1 Ba at 3.77 Å and 4 Bi at 3.86 Å", "Sn": "2 Sn at 2.87 Å (110° apart), 1 Bi at 3.17 Å and 6 Ba (4 at 3.60 and 2 at 3.79 Å)", "Bi": "2 Sn at 3.17 Å (180° apart) and 8 Ba at 3.86 Å"}, "lowest_mixture_of_other_formulas": [{"formula": "BaSn2", "space_group": "P-3m1", "share_of_atoms": 0.6, "formation_energy_eV_per_atom": -0.726, "structure_is_from": "the Materials Project"}, {"formula": "Ba11Bi10", "space_group": "Immm", "share_of_atoms": 0.323, "formation_energy_eV_per_atom": -1.142, "structure_is_by_analogy": true}, {"formula": "Ba2Bi3", "space_group": "Immm", "share_of_atoms": 0.077, "formation_energy_eV_per_atom": -0.952, "structure_is_from": "the Materials Project"}], "energy_above_that_mixture_meV_per_atom": 36}, "notes_on_the_results": {"notes": ["The values with spin–orbit coupling rest on a further run, with no atom moved. All the others leave it out. The coupling's change in the states at the Fermi level is only rough, above all near a band's edge, since its tetrahedra aren't corrected for the bands' curvature.", "The relaxed crystal is itself among the listed phases, one from Alexandria.", "No moments survive from a start with parallel spins."], "on_the_method": {"known_error": "On compounds with a large volume per atom in our tests, it missed measured formation enthalpies by 0.06 eV per atom and volumes by 1.7% on average. Its competing phases and elements may have used any of our builds. Put on one zero, their energies agreed within 0.13 meV per atom in nine of ten, but about one magnetic run in fifty ended in another state."}}, "run_times": {"relaxation_and_ground_state": ["The learned potential PET-MAD, first guess at the structure, which DFT may not use (5 atoms): 10 s on 4 vCPUs (AMD EPYC).", "r²SCAN+rVV10 single point, 3 runs (5 atoms): from 8 s (192 k-points, light settings) to 12 s (75 k-points, spin-polarised) on 4 vCPUs (AMD EPYC), summing to 31 s.", "r²SCAN+rVV10 relaxation, 2 runs (5 atoms): 12 s (216 k-points, 7 steps) and 12 s (480 k-points, 5 steps) on 16 vCPUs (AMD EPYC).", "r²SCAN+rVV10 single point with band energies (5 atoms, 280 k-points, bands at 238 k-points): 9 s on 16 vCPUs (AMD EPYC).", "r²SCAN+rVV10 single point with density of states (5 atoms, 100 k-points, 800-point k-mesh for the density of states): 15 s on 4 vCPUs (AMD EPYC).", "r²SCAN+rVV10+SOC single point with density of states (5 atoms, 100 k-points, 800-point k-mesh for the density of states): 22 s on 16 vCPUs (AMD EPYC).", "Together these used 18 vCPU-minutes."]}}